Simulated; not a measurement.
{"formula": "MgNi6Sn", "space_group": "P-6m2", "property": "electric field gradients and quadrupole couplings", "method": {"name": "r²SCAN", "program": "our DFT code", "known_error": "In our tests on 74 crystals, none a known magnet or with a U, 83 quadrupole couplings lay typically 10% from the measured ones, but small ones can be far off, and in four salts with nearly degenerate d orbitals Fe's Mössbauer splittings were mostly 1.6 to 3 times too large."}, "notes": ["The gradients are for atoms at rest. Vzz is the tensor's principal value of largest size. A coupling is the size of eQVzz/h, for the isotope's tabulated quadrupole moment Q (Stone, IAEA, INDC(NDS)-0833, 2021). A site's number counts its element's sites in the structure's order.", "Spin–orbit coupling is left out, which can move the gradients at and beside Sn. In our tests it moved some heavy elements' by next to nothing, and Bi's in Bi₂Se₃ by over half."], "caution": "Some of these results are doubtful; see the notes after them.", "values": {"sites": {"Mg": {"Vzz_1e21_V_per_m2": -0.16, "asymmetry": 0.05, "Vzz_axis": "along c", "isotope": "25Mg", "quadrupole_coupling_size_MHz": 0.775, "highest_NQR_line_MHz": 0.232}, "Ni1": {"Vzz_1e21_V_per_m2": 2.28, "asymmetry": 0.01, "isotope": "61Ni", "quadrupole_coupling_size_MHz": 8.93, "highest_NQR_line_MHz": 4.46}, "Ni2": {"Vzz_1e21_V_per_m2": -2.51, "asymmetry": 0.65, "isotope": "61Ni", "quadrupole_coupling_size_MHz": 9.83, "highest_NQR_line_MHz": 5.25}, "Sn": {"Vzz_1e21_V_per_m2": 1.17, "asymmetry": 0.74}}}, "structure": {"cell": {"a": 5.221, "c": 4.147}, "sites": [["Mg", "1a", 0, 0, 0], ["Ni", "3j", 0.5096, 0.4904, 0], ["Ni", "3k", 0.826, 0.174, 0.5], ["Sn", "1d", "1/3", "2/3", 0.5]], "relaxed_in": "r²SCAN", "starting_structure": "a calculated one from the Alexandria database"}, "ground_state": {"method": "r²SCAN", "program": "our DFT code", "energy_above_hull_meV_per_atom": 47, "magnetic_order": "antiferromagnetic", "kind_of_order_is_decided_in_this_method": false}, "notes_on_the_results": {"notes": ["The gradient at Ni1 and Ni2 is less sure than the known error says. In our repeats of gradients over 0.3 × 10²¹ V/m² that passed our other checks, our DFT code's and VASP's sizes differed by over a quarter at 17 of 48 sites of Ni and 12 of 44 of Ir, against 4% of all others.", "At Ni1, Ni2 and Sn, a coarser mesh of k-points may change the gradient by up to a quarter, or by 0.04 × 10²¹ V/m² where it is small.", "The gradients are those of the magnetic state, whose order, uneven filling of the orbitals or slight distortion can give a site a gradient or an asymmetry that the structure's symmetry forbids. Where it makes a site's atoms differ, the largest is given. Vzz runs from +1.78 to +2.28 at Ni1 and from −2.51 to −2.25 at Ni2. An NQR line leaves out the hyperfine field of that order, which would split it.", "The remaining notes are on the crystal's structure and ground state.", "The magnetic order is undecided, since the lowest states are too close to rank with confidence. DFT often gives a metal weak moments that the real one lacks, so this one's may not be real.", "In its magnetic order, a distortion strains the crystal by up to 0.4% and shifts atoms by up to 0.02 Å, which is averaged out in the structure that is given."]}, "run_times": {"this_property": ["Our DFT code, r²SCAN single point with electric field gradients, 2 runs (16 atoms, spin-polarised): 46 s (448 k-points) and 1.7 min (936 k-points) on 16 vCPUs (AMD EPYC)."]}}